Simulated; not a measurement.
{"property": "adsorption energy", "adsorbate": "HfI4", "adsorbate_name": "hafnium tetraiodide", "adsorbate_formula": "HfI4", "surface": "bare monoclinic ZrO₂(-111)", "series": ["Adsorption of compounds of Hf on bare monoclinic ZrO₂(-111), changing the ligands", "Adsorption of HfI4 on bare oxides, changing the oxide"], "definition": "The energy of the slab with one adsorbate, less those of the relaxed clean slab and the free adsorbate, so that a negative one means binding. It has no zero-point, thermal or spin–orbit term.", "method": "Plane-wave PAW DFT, with a dipole correction and Gaussian smearing of 0.01 eV, extrapolated to none. r²SCAN+rVV10 relaxed the slabs at a cutoff of 570 eV with the Γ point. rev-vdW-DF2, RPBE-D3, HSE06-D3 and ωB97M-V are self-consistent single points on those structures, at 510 eV (570 for ωB97M-V). D3 is the dftd3 library's, with zero damping for RPBE and Becke–Johnson damping for HSE06. The free adsorbate is in a box, at Γ. The DFT code's cutoffs are the middle of a smooth edge, and its single points have its search for lower electronic states. The slab's runs have no spin, and that with the adsorbate was tested for a magnetic state.", "slab": "The slab was cut from the bulk crystal, with 3 trilayers, of which the lowest is held. Its back is bare and relaxed. Its cell has 72 O and 36 Zr, and one adsorbate on one side, which is 0.75 per nm².", "search": "The learned potential PET-MAD with D3 and another learned potential proposed poses from 208 starts and 48 further moves. DFT took a few steps in 10 trials, and went on to relax 2. The search was for the whole molecule, and didn't look for its reactions, whose products may lie much lower. Starts were put in contact, so a barrier may lie between the gas and a structure here.", "known_errors": "Against 25 measured energies of small molecules on bare MgO, TiO₂ and ZnO, r²SCAN+rVV10 passed our check. It missed them by 0.12 eV on average (20% of their mean), always binding too strongly, and changes between like cases by 0.08 eV (23%). The other methods' errors in the energies were 9% in rev-vdW-DF2, 17% in RPBE-D3, 24% in HSE06-D3 and 19% in ωB97M-V. None of those adsorbates had Hf or I, so this case counts as unchecked. In 76 adsorptions of molecules on silicon and, less often, its oxide and nitride, mostly weak ones, the mean differences from our values corrected to CCSD(T) were 8% (0.05 eV) for r²SCAN+rVV10, 10% for rev-vdW-DF2, 12% for ωB97M-V, 15% for RPBE-D3 and 17% for HSE06-D3. In 70 random cases, two searches that were at least as thorough as this one differed by over 0.05 eV in five (by up to 1.2 eV, or about 50%), and in a sixth only one of them found a minimum with the molecule whole. So a lower structure is missed in a few per cent or more. In 25 cases, 1.3 to 2 times the area moved the energy by 0.02 eV on average (1%), and 0.19 at most. In 27 cases on nine crystalline faces, a slab half as thick again moved it by 0.01 eV on average (1%) and 0.08 at most, but on rutile TiO₂(110) the thickness moved it by up to 0.3 eV (12%).", "adsorption_energy_eV": {"r²SCAN+rVV10": -3.83, "rev-vdW-DF2": -3.26, "RPBE-D3": -3.03, "HSE06-D3": -4.57, "ωB97M-V": -4.27}, "agreement": "The 5 functionals agree on the sign. They span 1.54 eV, or 40% of r²SCAN+rVV10's value.", "log10_of_the_desorption_rate_per_s": {"about": "Only an estimate, which takes the binding energy for the barrier. Its prefactor of 1e16 per second is assumed, and could be off by two or three powers of ten. Each 0.1 eV of error in the energy is about another, and r²SCAN+rVV10 mostly binds too strongly, so the true rate is probably higher, and may lie outside the range. A reaction may come first.", "150 °C": {"r²SCAN+rVV10": -30, "range_over_the_functionals": [-38, -20]}, "300 °C": {"r²SCAN+rVV10": -18, "range_over_the_functionals": [-24, -11]}}, "in_r²SCAN+rVV10": {"geometry": {"about": "A bond here is a distance within 0.4 Å of the sum of two covalent radii, or 0.3 Å with H.", "binding": "Its Hf is bonded to 2 O of the surface; 2 of its I are each bonded to 1 Zr of the surface; 1 of its I is bonded to 2 Zr of the surface.", "bonds_to_the_surface": {"adsorbate Hf (which had bonds to 4 I) to surface O (which had bonds to 2 Zr)": {"ang": [1.97], "bond_index_ICOBI": [0.94]}, "adsorbate Hf (which had bonds to 4 I) to surface O (which had bonds to 3 Zr)": {"ang": [2.1], "bond_index_ICOBI": [0.61]}, "adsorbate I (which had bonds to 1 Hf) to surface Zr (which had bonds to 6 O)": {"ang": [3.06, 3.2, 3.24, 3.35], "bond_index_ICOBI": [0.44, 0.33, 0.32, null]}}, "height_of_its_lowest_Hf_over_the_outermost_O_ang": 1.38, "its_most_changed_bonds_free_and_adsorbed_ang": {"Hf–I": [[2.661, 3.011], [2.661, 2.953], [2.661, 2.929], [2.661, 2.744]]}, "largest_move_in_the_slab_but_for_H_ang": {"O": 0.4}, "shortest_distance_to_its_periodic_images_ang": 6.84}, "parts_of_the_energy_eV": {"straining_the_slab": 2.73, "straining_the_adsorbate": 2.69, "joining_the_two_in_those_shapes": -9.25}, "rVV10's_term_within_the_whole_eV": -0.88, "bader_charges_e": {"net_on_the_adsorbate's_atoms": -0.04, "at_its_closest_bonds_before_and_after": {"surface O (which had bonds to 2 Zr)": [-1.21, -1.31], "adsorbate Hf (which had bonds to 4 I)": [2.0, 2.33], "surface O (which had bonds to 3 Zr)": [-1.33, -1.36], "adsorbate I (which had bonds to 1 Hf)": [-0.5, -0.59]}}, "dipole_of_the_free_adsorbate_debye": 0.01, "shift_of_the_vacuum_level_on_adsorption_eV": 1.01, "vibrations": {"about": "Harmonic and unscaled. The slab is fixed but for atoms bonded to the adsorbate (unless 6.5 or more times as heavy as their partner), so some modes are partly the slab's. The zero-point change is with all of it fixed. The adsorbed list has only modes with over 12% of their kinetic energy on the adsorbate, so it may lack the Hf–O and I–Zr stretching against the surface, in which mostly the slab's lighter atom moves. Modes against the surface are rough, and those under 100 cm⁻¹ aren't listed.", "free_per_cm": [218, 217, 217, 166], "adsorbed_per_cm": [190, 145, 118, 107, 102], "change_of_zero_point_energy_on_adsorption_eV": 0.02}, "other_relaxed_structures": [{"binding": "Its Hf is bonded to 1 O of the surface; 2 of its I are each bonded to 1 Zr of the surface; 1 of its I is bonded to 2 Zr of the surface.", "closest_bonds": ["adsorbate Hf (which had bonds to 4 I) to surface O (which had bonds to 2 Zr), 1.88 Å", "adsorbate I (which had bonds to 1 Hf) to surface Zr (which had bonds to 6 O), 3.21 Å"], "energy_from_the_same_zero_eV": -3.5}], "structure": {"about": "In Å, from the slab's nearest atom, with z along the outward normal.", "cell_ang": [[11.97, 0.0, 0.0], [-4.981, 11.115, 0.0], [0.0, 0.0, 30.0]], "adsorbate": ["Hf 1.47 -0.07 1.31", "I 1.13 2.85 1.53", "I 4.25 0.55 1.99", "I 0.27 -0.33 3.77", "I 1.65 -3.08 1.45"], "nearest_atoms_of_the_slab": ["O 0.00 0.00 0.00", "O 2.57 -0.67 -0.38", "Zr 1.55 3.09 -1.49", "O 2.90 -4.84 -0.84", "Zr 4.04 0.70 -1.21", "Zr 0.97 -0.89 -1.76", "Zr 0.92 -4.29 -1.46", "O -0.44 2.44 -1.33", "Zr 4.04 -2.95 -0.90", "O 3.55 2.70 -0.82", "O -0.29 -2.46 -1.41", "O 0.40 4.85 -1.30", "O 5.17 -1.17 -1.06", "O 1.95 1.09 -2.09", "O 2.14 -2.66 -2.21", "O 6.07 1.19 -1.32"]}}, "orbital_levels_from_the_vacuum_eV": {"about": "A thin slab's edges differ from a thick crystal's, and may be those of either face. An empty level within 1.2 eV of the vacuum is left out.", "r²SCAN+rVV10": {"clean_slab_over_the_whole_zone": {"highest_filled": -6.85, "lowest_empty": -2.74}, "free_adsorbate": {"highest_filled": -7.1, "lowest_empty": -3.16}, "with_the_adsorbate_on_the_mesh": {"highest_filled": -6.78, "lowest_empty": -3.85, "shares_of_those_on_the_adsorbate": [0.91, 0.3]}}, "HSE06": {"clean_slab_over_the_whole_zone": {"highest_filled": -7.54, "lowest_empty": -2.34}, "free_adsorbate": {"highest_filled": -7.51, "lowest_empty": -2.93}, "with_the_adsorbate_on_the_mesh": {"highest_filled": -7.16, "lowest_empty": -3.52, "shares_of_those_on_the_adsorbate": [0.92, 0.37]}}}, "runs_below": "They are those on the slab with its adsorbate, and any that ran out of memory. The references' had like inputs, and are left out with their warnings. The first steps were stopped after six on purpose, which the DFT code can call a failure.", "run_times": ["relaxations with a learned potential, and not DFT (113 atoms): 32 s on one shared H100.", "search for poses with the learned potential PET-MAD-S 1.6.0 and D3 (113 atoms): 858 s on 16 vCPUs (Intel Xeon).", "r²SCAN+rVV10 first steps from several poses in the DFT code, 3 runs (113 atoms): 208 to 976 s each on 8 vCPUs (AMD EPYC, Intel Xeon).", "r²SCAN+rVV10 relaxation (113 atoms): 262 s on 8 vCPUs (Intel Xeon).", "r²SCAN+rVV10 forces at displaced structures, for vibrations, in the DFT code (113 atoms): 1,755 s on 8 vCPUs (AMD EPYC).", "r²SCAN+rVV10 single point, 2 runs (113 atoms): 320 to 462 s each on 8 vCPUs (AMD EPYC, Intel Xeon).", "rev-vdW-DF2 and RPBE single points (113 atoms): 51 s on 8 vCPUs (AMD EPYC).", "HSE06 single point (113 atoms): 592 s on 8 vCPUs (Intel Xeon).", "ωB97M-V single point (113 atoms): 2,571 s on 8 vCPUs (Intel Xeon)."]}